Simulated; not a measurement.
{"formula": "RbMnRhCl6", "space_group": "P312", "property": "effective masses", "method": {"name": "r²SCAN+U+rVV10 without spin–orbit coupling or phonons, as the bare bands' conductivity masses, averaged over each edge's carriers at 300 K", "program": "The DFT code and BoltzTraP2 26.3.1"}, "notes": ["A carrier's mass is the harmonic mean over directions.", "The distance to the next band is the least at one k-point, among the states within 0.1 eV of the edge.", "A density-of-states mass is that of one band with both spins which would hold as many carriers.", "The moments are held in their order, which a real crystal may have lost at 300 K. Another order, even of nearly the same energy, can halve or double a heavy mass.", "These masses can depend strongly on the U, and with the same U two codes differed by a quarter in one of our tests. Real carriers in such a crystal may hop as small polarons, which are left out.", "Coordinates of k are in the reciprocal axes of the conventional cell.", "The remaining notes are on the crystal's structure and ground state.", "In our tests on five chlorides and bromides, the gap in r²SCAN with a U was up to 1.5 eV too narrow.", "r²SCAN+U+rVV10 can choose the wrong magnetic order, or give one to a crystal that really has none."], "caution": "Some of these results are doubtful; see the notes after them.", "values": {"electron_mass_mₑ": 9.2, "electron_masses_by_direction_mₑ": {"in the ab plane": 9.9, "along c": 7.9}, "electron_density_of_states_mass_mₑ": 13, "effective_density_of_conduction_states_at_300_K_per_cm3": 1.2e+21, "conduction_bottom_at": "near k = (0.64, −0.31, 0.21)", "distance_to_the_next_conduction_band_of_its_spin_eV": 0.01, "distance_to_the_conduction_bottom_of_the_other_spin_eV": 0.0, "hole_mass_mₑ": 13, "hole_masses_by_direction_mₑ": {"in the ab plane": 10, "along c": 24}, "hole_density_of_states_mass_mₑ": 10, "effective_density_of_valence_states_at_300_K_per_cm3": 8.1e+20, "valence_top_at": "near k = (0.33, 0.33, 0.02)", "distance_to_the_next_valence_band_of_its_spin_eV": 0.0, "distance_to_the_valence_top_of_the_other_spin_eV": 0.17}, "structure": {"cell": {"a": 6.308, "c": 7.297}, "sites": [["Rb", "1a", 0, 0, 0], ["Mn", "1d", "1/3", "2/3", 0.5], ["Rh", "1f", "2/3", "1/3", 0.5], ["Cl", "6l", 0.3724, 0.0218, 0.6872]], "relaxed_in": "r²SCAN+U+rVV10 (U = 1.7 eV on Mn)", "starting_structure": "a calculated one from the Alexandria database"}, "ground_state": {"method": "r²SCAN+U+rVV10", "program": "dft", "energy_above_hull_meV_per_atom": 36, "magnetic_order": "ferromagnetic", "kind_of_order_is_decided_in_this_method": false}, "notes_on_the_results": {"notes": ["The remaining notes are on the crystal's structure and ground state.", "The magnetic order is undecided, since the lowest states are too close to rank with confidence."], "on_the_method": {"known_error": "We have no test on magnets or on bands as narrow as its electrons' and holes', whose masses depend strongly on the functional and the U, and whose real carriers often hop as small polarons."}}, "run_times": {"this_property": ["r²SCAN+U+rVV10 single point with band energies, 5 runs (9 atoms, 192 k-points, spin-polarised): from 11 s (bands at 2 k-points) to 41 s (bands at 320 k-points) on 16 vCPUs, summing to 2.0 min.", "BoltzTraP2, band interpolation and Boltzmann transport (9 atoms, 11 bands, 201 irreducible k-points): 6 s on 4 vCPUs (Intel Xeon).", "Together these used 32 vCPU-minutes."]}}